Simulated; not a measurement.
{"material": "amorphous SiO₂/largely crystalline HfO₂ with an oxide layer of 75% Li and 25% Sr", "family": "dipole layers between amorphous silica and largely crystalline hafnia", "design": {"dopant": "Sr", "codopant": "Li", "share": 75}, "added_cations_1e14_per_cm2": {"Li": 5.44, "Sr": 1.81}, "method": "Learned potentials made this structure. NEP89 quenched the two films, and PET-MAD relaxed them, and then, with every mass set to 25 u, melted the middle of the stack at 5000 K, held it at 3200 K for 4.5 ps, cooled it to 1400 K in 9 ps and then to 100 K, and relaxed it. r²SCAN at 500 eV (PAW, Γ point, dipole correction) then relaxed it for up to 12 steps, towards 0.12 eV/Å. Atoms tagged 0 stayed where the potentials put them, and those tagged 2 moved as one body. The undoped stacks' and crystalline oxides' values were calculated beforehand in the DFT code, with the same PAW files. A threshold shift is the vacuum step of a blank, which is the same stack with a layer of HfO₂, less this stack's.", "check_against_measurements": "This method missed its check: for six elements, differences between mean shifts were 0.32 V off, where 0.25 was allowed and predicting no change gives 0.44. That supports a large change's direction, and not its size. The other quantities are unchecked. No measured shift was compared for Li. Measured with Sr alone, in other stacks: the most negative of five caps of unknown dose (Kirsch et al., Applied Physics Letters, 2008), whose shifts were 0.25 to 0.6 V in size (Sivasubramani et al., VLSI Symposium 2007).", "limits": "There is no silicon channel, gate metal or fixed charge, and the layer was put at the interface by hand. The potentials have no explicit long-range electrostatics. PET-MAD's energies favour large dipoles more than r²SCAN's do, so it probably exaggerates differences between layers. The slab's free faces can set its gap. The melt's height is fixed by an assumed volume for each oxide, which the added thickness mostly repeats.", "note": "This is one small glass. Its step scatters from glass to glass by 0.6 to 1.2 V, depending on the layer, so only the mean of many is a prediction. A state's shares are as the DFT code divides it among the atoms, and another division would give other shares.", "zero_of_the_shifts": "The blank only adds HfO₂ to HfO₂, which should shift nothing, yet its vacuum step lies 0.26 ± 0.05 V from that of the stack with no layer, for an unknown cause. So the zero of these shifts is unsure by about that much, and those from the blank were mostly more negative than the measured ones.", "threshold_shift_of_all_cells_V": {"mean": -1.035, "standard_error": 0.076, "cells": 128, "mean_from_the_stack_with_no_layer": -0.77}, "r2SCAN": {"vacuum_step_hafnia_less_silica_eV": 0.236, "slab_gap_eV": 4.125, "highest_filled_state_shares": {"Si": 0.04, "O": 0.93, "Hf": 0.0, "Sr": 0.0, "Li": 0.03}, "lowest_empty_state_shares": {"Si": 0.24, "O": 0.72, "Hf": 0.01, "Sr": 0.0, "Li": 0.03}, "threshold_shift_V": -2.088, "largest_force_left_eV_per_angstrom": 0.252, "dopants": {"Li": {"effective_coordination_number": 3.22, "oxygen_bond_angstrom": 1.938, "share_of_its_oxygens_on_Si": 0.72, "share_of_its_oxygens_on_Hf": 0.5}, "Sr": {"effective_coordination_number": 4.68, "oxygen_bond_angstrom": 2.511, "share_of_its_oxygens_on_Si": 0.4, "share_of_its_oxygens_on_Hf": 0.7}}, "Si_O_Si_bridges": 42, "oxygens_on_one_Si": 12, "O_O_bonds": 0}, "structure_from_the_learned_potentials": {"cell_angstrom": [10.5, 10.5, 28.0], "elements": "Si Si Si O O O O O Si O O O O O O O O O Si O Si O O O Si O O O O O Si O Si O O Si Si O Si Si Si O O O Si O O O Si O O Si O Si Si O O O O O O O O Si O O O Si Si O Si Si Hf O O Hf Hf O Hf O O O O O O Hf O Hf O Hf Hf O O Hf Hf O O O O Hf O O Hf O O O O Hf Hf Hf O Hf O O O O O Hf O O O O O Hf O Hf Hf O Hf O O O Hf O Hf O O O O O Hf O O O O Sr Li Li O Li O Sr Li Li Li O O", "tags": "1010001100100101101101001010101101011000111101100110110100011001010110001221222122211212222212121222111211211122111121211121212211112222212111211111111111111", "positions_angstrom": [[4.899, 6.733, 11.186], [5.356, 6.507, 6.023], [5.449, 1.787, 9.416], [4.18, 5.397, 5.862], [1.628, 4.806, 5.79], [1.114, 8.47, 7.957], [4.589, 2.873, 10.16], [6.902, 4.146, 13.62], [8.049, 5.33, 6.235], [6.78, 2.412, 8.688], [10.407, 4.2, 12.063], [6.089, 2.103, 6.171], [2.906, 4.525, 8.086], [1.812, 2.61, 12.79], [0.042, 10.028, 6.158], [6.854, 2.09, 15.084], [6.109, 5.788, 11.746], [6.75, 5.894, 5.43], [2.842, 5.638, 9.352], [5.762, 9.863, 12.976], [1.043, 8.726, 6.365], [5.43, 7.751, 10.001], [2.514, 9.02, 5.806], [9.442, 9.755, 8.491], [0.541, 1.688, 9.672], [4.476, 9.098, 7.709], [4.165, 7.588, 12.286], [7.927, 3.803, 6.743], [1.249, 0.152, 12.532], [8.487, 1.21, 6.94], [0.178, 4.556, 10.532], [2.05, 1.363, 10.3], [0.017, 8.71, 9.115], [9.3, 9.593, 12.57], [3.513, 2.834, 6.149], [0.536, 3.5, 13.416], [5.97, 2.801, 13.928], [0.571, 7.324, 5.704], [4.574, 1.642, 6.522], [4.758, 7.742, 8.543], [2.252, 1.289, 11.947], [10.072, 2.706, 14.411], [5.686, 0.507, 10.421], [3.743, 0.831, 12.315], [0.358, 5.767, 6.144], [0.601, 3.273, 9.673], [0.597, 9.193, 10.527], [5.62, 6.753, 7.606], [9.351, 6.058, 8.669], [1.426, 5.578, 10.17], [9.249, 5.014, 9.89], [4.083, 9.208, 6.128], [3.979, 5.504, 10.522], [1.63, 5.09, 15.681], [9.804, 0.37, 7.362], [9.617, 7.428, 9.456], [4.896, 7.964, 5.404], [0.142, 5.61, 7.764], [4.504, 1.344, 8.127], [6.164, 1.914, 12.545], [3.481, 8.761, 15.186], [0.369, 1.413, 8.067], [4.37, 0.25, 5.705], [6.789, 5.758, 13.294], [9.456, 5.36, 5.408], [5.608, 6.309, 14.265], [3.315, 7.041, 8.71], [10.435, 10.192, 11.666], [5.362, 0.597, 12.028], [8.207, 6.273, 7.555], [3.06, 4.377, 6.463], [7.349, 2.369, 7.152], [6.791, 7.75, 17.1], [10.096, 5.372, 22.54], [6.599, 8.178, 22.595], [8.402, 10.382, 18.436], [1.35, 9.33, 22.164], [10.098, 0.121, 22.541], [8.347, 4.079, 22.169], [4.848, 1.316, 16.95], [1.348, 7.86, 20.774], [1.346, 5.335, 20.582], [3.097, 5.372, 22.536], [10.125, 9.234, 18.832], [8.582, 9.0, 16.841], [3.098, 1.496, 21.066], [8.403, 6.462, 16.968], [8.35, 9.328, 22.169], [6.595, 2.929, 22.596], [6.597, 1.492, 21.071], [1.347, 4.08, 22.164], [8.345, 2.608, 20.782], [6.671, 3.953, 18.764], [3.099, 6.746, 21.066], [8.382, 5.036, 18.449], [4.856, 0.085, 20.583], [6.383, 8.723, 15.391], [3.099, 8.182, 22.591], [4.853, 5.336, 20.584], [4.848, 4.079, 22.166], [5.29, 4.066, 16.745], [2.818, 6.629, 18.752], [2.96, 7.612, 16.854], [8.348, 7.859, 20.78], [10.205, 3.904, 18.597], [8.416, 3.676, 16.82], [8.347, 5.332, 20.586], [4.975, 8.242, 14.058], [10.058, 7.749, 17.438], [1.424, 10.34, 18.375], [4.85, 7.86, 20.778], [10.096, 1.493, 21.068], [6.513, 9.297, 18.359], [10.124, 1.262, 18.879], [10.013, 1.016, 10.722], [6.694, 6.483, 18.918], [8.347, 0.083, 20.586], [6.602, 2.572, 17.172], [6.597, 5.37, 22.543], [3.219, 4.106, 18.677], [4.922, 6.925, 17.134], [0.899, 6.206, 16.692], [1.346, 0.085, 20.582], [10.159, 2.437, 17.154], [10.101, 8.181, 22.592], [4.839, 0.069, 18.494], [4.852, 9.33, 22.166], [1.346, 2.608, 20.774], [1.468, 5.014, 18.547], [6.674, 1.276, 18.89], [1.221, 8.766, 16.922], [3.066, 5.793, 15.686], [6.599, 6.743, 21.07], [4.848, 2.61, 20.776], [10.097, 6.744, 21.067], [6.598, 0.12, 22.544], [3.099, 0.122, 22.534], [8.496, 1.157, 16.888], [3.096, 2.932, 22.59], [10.116, 6.449, 18.98], [4.966, 5.189, 18.374], [3.054, 1.139, 18.998], [10.098, 2.931, 22.593], [1.236, 1.09, 16.822], [4.441, 3.035, 14.247], [7.987, 10.39, 14.636], [5.209, 4.101, 11.257], [3.31, 2.545, 17.757], [1.134, 4.812, 14.187], [3.1, 2.645, 9.12], [3.363, 9.302, 18.036], [3.14, 0.972, 15.126], [4.574, 4.818, 15.159], [8.38, 3.519, 14.852], [9.004, 7.759, 12.46], [1.426, 3.768, 16.625], [8.13, 6.548, 13.333]]}, "structure_after_r2SCAN": {"cell_angstrom": [10.5, 10.5, 28.0], "elements": "Si Si Si O O O O O Si O O O O O O O O O Si O Si O O O Si O O O O O Si O Si O O Si Si O Si Si Si O O O Si O O O Si O O Si O Si Si O O O O O O O O Si O O O Si Si O Si Si Hf O O Hf Hf O Hf O O O O O O Hf O Hf O Hf Hf O O Hf Hf O O O O Hf O O Hf O O O O Hf Hf Hf O Hf O O O O O Hf O O O O O Hf O Hf Hf O Hf O O O Hf O Hf O O O O O Hf O O O O Sr Li Li O Li O Sr Li Li Li O O", "tags": "1010001100100101101101001010101101011000111101100110110100011001010110001221222122211212222212121222111211211122111121211121212211112222212111211111111111111", "positions_angstrom": [[5.059, 6.527, 11.09], [5.356, 6.507, 6.023], [5.49, 1.744, 9.415], [4.18, 5.397, 5.862], [1.628, 4.806, 5.79], [1.114, 8.47, 7.957], [4.644, 2.732, 10.302], [7.727, 3.962, 12.816], [8.049, 5.33, 6.235], [6.78, 2.412, 8.688], [10.735, 4.132, 12.044], [6.089, 2.103, 6.171], [2.906, 4.525, 8.086], [2.384, 2.696, 12.534], [0.042, 10.028, 6.158], [7.557, 2.402, 14.752], [6.337, 5.579, 11.345], [6.75, 5.894, 5.43], [2.855, 5.648, 9.344], [6.074, 9.44, 12.541], [1.043, 8.726, 6.365], [5.418, 7.716, 9.995], [2.514, 9.02, 5.806], [9.442, 9.755, 8.491], [0.726, 1.718, 9.627], [4.476, 9.098, 7.709], [4.452, 7.189, 12.382], [7.927, 3.803, 6.743], [1.628, 0.222, 12.391], [8.487, 1.21, 6.94], [0.279, 4.565, 10.507], [2.268, 1.328, 10.134], [0.017, 8.71, 9.115], [9.669, 9.671, 12.583], [3.513, 2.834, 6.149], [1.2, 3.633, 13.266], [6.711, 2.818, 13.435], [0.571, 7.324, 5.704], [4.574, 1.642, 6.522], [4.758, 7.742, 8.543], [2.678, 1.288, 11.754], [10.88, 2.907, 14.44], [5.883, 0.393, 10.228], [4.136, 0.731, 12.195], [0.358, 5.767, 6.144], [0.813, 3.305, 9.642], [0.715, 9.188, 10.472], [5.62, 6.753, 7.606], [9.351, 6.058, 8.669], [1.44, 5.666, 10.133], [9.338, 4.946, 9.846], [4.083, 9.208, 6.128], [3.998, 5.395, 10.464], [2.525, 5.367, 15.28], [9.804, 0.37, 7.362], [9.616, 7.431, 9.46], [4.896, 7.964, 5.404], [0.142, 5.61, 7.764], [4.504, 1.344, 8.127], [6.729, 1.444, 12.503], [4.299, 8.944, 14.94], [0.369, 1.413, 8.067], [4.37, 0.25, 5.705], [7.439, 5.58, 12.602], [9.456, 5.36, 5.408], [6.582, 6.116, 13.886], [3.315, 7.041, 8.71], [10.753, 10.266, 11.63], [5.733, 0.326, 11.85], [8.207, 6.273, 7.555], [3.06, 4.377, 6.463], [7.349, 2.369, 7.152], [7.618, 7.954, 16.776], [10.942, 5.639, 22.171], [7.445, 8.446, 22.226], [9.221, 10.646, 18.087], [2.195, 9.597, 21.795], [10.944, 0.389, 22.172], [9.193, 4.346, 21.8], [5.726, 1.412, 16.511], [2.194, 8.127, 20.405], [2.192, 5.603, 20.213], [3.942, 5.639, 22.166], [10.929, 9.481, 18.481], [9.366, 9.25, 16.5], [3.944, 1.763, 20.696], [9.259, 6.704, 16.603], [9.196, 9.596, 21.8], [7.441, 3.196, 22.227], [7.443, 1.76, 20.702], [2.193, 4.347, 21.794], [9.191, 2.876, 20.413], [7.47, 4.234, 18.377], [3.944, 7.013, 20.696], [9.212, 5.284, 18.073], [5.702, 0.352, 20.214], [7.179, 8.684, 14.966], [3.945, 8.449, 22.222], [5.699, 5.603, 20.215], [5.694, 4.347, 21.797], [5.882, 4.151, 16.474], [3.697, 6.848, 18.411], [3.735, 7.851, 16.567], [9.194, 8.126, 20.41], [11.032, 4.156, 18.139], [9.154, 3.939, 16.446], [9.193, 5.6, 20.216], [5.631, 7.964, 13.881], [10.882, 8.024, 17.081], [2.225, 10.637, 18.038], [5.696, 8.127, 20.408], [10.941, 1.761, 20.699], [7.318, 9.55, 17.969], [10.956, 1.509, 18.487], [10.249, 1.072, 10.731], [7.526, 6.74, 18.548], [9.193, 0.351, 20.217], [7.38, 2.822, 16.839], [7.443, 5.637, 22.174], [4.021, 4.344, 18.415], [5.737, 7.105, 16.73], [1.82, 6.5, 16.307], [2.192, 0.352, 20.212], [10.96, 2.685, 16.691], [10.947, 8.448, 22.223], [5.653, 0.297, 18.141], [5.697, 9.597, 21.797], [2.191, 2.876, 20.405], [2.292, 5.24, 18.188], [7.487, 1.539, 18.53], [2.037, 9.058, 16.584], [3.94, 6.112, 15.154], [7.445, 7.01, 20.7], [5.694, 2.878, 20.407], [10.943, 7.012, 20.698], [7.444, 0.387, 22.175], [3.945, 0.39, 22.165], [9.283, 1.414, 16.528], [3.942, 3.199, 22.22], [10.978, 6.699, 18.597], [5.742, 5.424, 18.044], [3.895, 1.419, 18.6], [10.944, 3.198, 22.224], [2.044, 1.341, 16.444], [5.206, 3.309, 13.594], [8.518, 10.588, 14.479], [4.629, 3.858, 11.809], [4.209, 2.894, 17.312], [1.916, 4.99, 13.825], [3.221, 2.748, 9.127], [4.171, 9.535, 17.71], [3.912, 0.903, 14.9], [5.389, 4.895, 14.806], [9.054, 3.711, 14.49], [9.286, 7.946, 11.989], [2.38, 4.065, 16.252], [8.744, 6.377, 12.323]]}, "run_times": ["melt and quench of 2 cells with the learned potential PET-MAD, 64 runs (157 atoms): 3,216 to 5,076 s each on 4 vCPUs (AMD EPYC).", "r²SCAN relaxation, 128 runs (157 atoms): 80 to 782 s each on 16 vCPUs (AMD EPYC, Intel Xeon).", "HSE06 single point, 4 runs (157 atoms): 375 to 654 s each on 16 vCPUs (AMD EPYC)."]}